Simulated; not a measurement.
{"formula": "Sr3(BO3)P", "space_group": "P6_3/mmc", "property": "point defect", "of": {"defect": "O vacancy"}, "method": {"name": "DD-RSH-CAM supercell at one k-point, with the atoms held where r²SCAN left them after a search in PBEsol, and corrected for its size", "program": "VASP 6.6.1, with our DFT code for the band gap and the permittivities, and pydefect 0.10.1 for the correction", "known_error": "Seven anion vacancies' levels were 0.2 eV from measured ones on average."}, "notes": ["Charges from +2 to −2 were calculated, in a supercell of 64 atoms whose images lie 10.5 Å apart. There, at one mean-value k-point, away from Γ, VASP relaxed eight defect structures with PBEsol, and then, with r²SCAN, the best at each charge that the defect held. A relaxation stops, often at its first step in the second functional, once it is predicted to gain under 4 meV more in the first or 8 meV in the second, and that gain is counted. One that runs out of steps may have up to 50 meV left. The size correction (after Kumagai and Oba) uses a static permittivity of 10.5 to 12.6 by axis.", "In our tests on nine oxides of Zn, Cd or main-group metals, DD-RSH-CAM's gap was always wider than the measured one, by 0.7 eV on average. So this gap may be too wide, and levels may lie nearer one edge or both than is given.", "The remaining notes are on the crystal's structure and ground state.", "The gap in r²SCAN is typically 20 to 30% too narrow, by our tests."], "caution": "Some of these results are doubtful; see the notes after them.", "structure": {"cell": {"a": 5.262, "c": 12.742}, "sites": [["Sr", "2b", 0, 0, 0.25], ["Sr", "4f", "1/3", "2/3", 0.6009], ["B", "2c", "1/3", "2/3", 0.25], ["P", "2a", 0, 0, 0], ["O", "6h", 0.4845, 0.969, 0.25]], "relaxed_in": "r²SCAN", "starting_structure": "a measured one from the Crystallography Open Database"}, "values": {"host_band_gap_eV": 3.57, "stable_charges": [2, 1, 0], "transition_levels": [{"charges": "+2/+1", "above_valence_band_eV": 1.06, "below_conduction_band_eV": 2.51}, {"charges": "+1/0", "above_valence_band_eV": 1.57, "below_conduction_band_eV": 2.0}]}, "ground_state": {"method": "r²SCAN", "program": "our DFT code", "energy_above_hull_meV_per_atom": 0, "magnetic_order": "none"}, "notes_on_the_results": {"notes": ["VASP then ran DD-RSH-CAM on five of the defect's structures and on the perfect cell, with the atoms held. Those are the states that were stable in r²SCAN or might become so, and the hybrid hasn't tested any other charge. The valence-band top is the perfect cell's highest level, moved by r²SCAN's step from its k-point to the true top, and the gap of 3.6 eV is DD-RSH-CAM's by our DFT code. DD-RSH-CAM's share of exact exchange falls from 100% at short range to 23% at long range, which is the inverse of the crystal's electronic permittivity, and is half way between at 0.4 Å.", "As the Fermi level rises through the gap, the defect's charge goes from +2 to +1, then 0. (+2/+1) lies 1.06 eV above the valence-band top and 2.51 eV below the conduction-band bottom. (+1/0) lies 1.57 eV above the valence-band top and 2.00 eV below the conduction-band bottom. No negative state was found to be stable in the gap (though the crossing (0/−1) lies only 0.05 eV inside the conduction band).", "Counting from the valence-band top, the study from r²SCAN's energies, in HSE06's gap of 2.9 eV, has (+2/+1) at 0.50 eV; (+1/0) at 1.09 eV. That puts (+2/+1) 2.41 eV and (+1/0) 1.82 eV below HSE06's conduction-band bottom.", "At a charge of +2, its nearest B (at first 1.38 Å away) moves about 0.45 Å outwards. At a charge of +1, with one unpaired electron and 81% of the atoms' spin on one B and two O, its nearest B (at first 1.38 Å away) moves about 0.1 Å outwards. At a charge of 0, its nearest B (at first 1.38 Å away) moves about 0.1 Å inwards.", "At a charge of +2, DD-RSH-CAM leaves a force of 0.9 eV/Å, net of any in the perfect cell, on an atom, so that state might gain up to some tenths of an eV by relaxing."]}, "run_times": {"this_property": ["Our DFT code, r²SCAN DFPT permittivity and Born charges with their ground state (16 atoms, 75 k-points, further k-points of its own for the field's response): 12 s on 16 vCPUs (AMD EPYC).", "Our DFT code, RPA@r²SCAN dielectric matrix at one q-point with its ground state (16 atoms, 4 k-points, 1,275 empty bands, 150 eV screening cutoff): 30 s on 16 vCPUs (AMD EPYC).", "Our DFT code, DD-RSH-CAM single point (16 atoms, 50 k-points): 46 s on 16 vCPUs (AMD EPYC).", "Our DFT code, DD-RSH-CAM's screened stand-in single point with band energies (16 atoms, 50 k-points, bands at 2 k-points): 81 s on 16 vCPUs (AMD EPYC).", "Our DFT code, r²SCAN single point (16 atoms, 50 k-points): 11 s on 4 vCPUs (AMD EPYC).", "Our DFT code, HSE06 single point with band energies (16 atoms, 50 k-points, bands at 2 k-points): 55 s on 16 vCPUs (AMD EPYC).", "Our DFT code, r²SCAN single point with band energies (16 atoms, 108 k-points, bands at 4 k-points): 12 s on 4 vCPUs (AMD EPYC).", "Our DFT code, r²SCAN DFPT Γ-point phonons, permittivity and Born charges with their ground state (16 atoms, 75 k-points, further k-points of its own for the field's response): 39 s on 16 vCPUs (AMD EPYC).", "pydefect, finite-size charge corrections, 15 runs: 2 s each on 4 vCPUs, summing to 30 s.", "Its runs, timed or not, include those on the perfect crystal, and the semilocal search for the defect's structures."]}}